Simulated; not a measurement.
{"formula": "SrRuO3", "space_group": "I4/mcm", "property": "dilute substitutional solute", "of": {"solute": "Bi"}, "method": {"name": "r²SCAN supercell, relaxed in a fixed cell and corrected for its strain", "program": "dft", "known_error": "In pure non-magnetic metals, plain r²SCAN missed 22 measured heats of solution by 0.13 eV on average and up to 0.5, 32 changes of volume by 0.6 Å³ and up to 3.8, with transition metals' the worst, and 18 bindings with a vacancy by 0.07 eV and up to 0.2, and all three heats at saturation were 0.3 to 0.7 eV too high; no compound was checked; no magnet was checked in this functional."}, "notes": ["Those differ slightly, which adds to the error of any difference between the runs, and can by itself fail a check.", "One atom of Bi took the place of one of Sr or Ru or O in a ferromagnetic supercell of 60 atoms that repeats every 9.6 Å, and the atoms were relaxed in the fixed cell. Each of four unlike sites was calculated.", "An element's sites are numbered in the order in which the structure lists them.", "The remaining notes are on the crystal's structure and ground state.", "A real form can lie above another if it is made at high pressure or temperature. DFT can also misrank two forms, as r²SCAN puts rutile above anatase, and hcp Co above bcc.", "Without a U, r²SCAN can turn an insulating oxide or halide with moments into a metal.", "r²SCAN can give a metal moments that are too large, or that the real one lacks, and can choose the wrong order."], "caution": "The crystal's structure or ground state is in some doubt; see the notes after the results.", "structure": {"cell": {"a": 5.519, "c": 7.965}, "sites": [["Sr", "4b", 0, 0.5, 0.25], ["Ru", "4c", 0, 0, 0], ["O", "4a", 0, 0, 0.25], ["O", "8h", 0.2059, 0.7059, 0]], "relaxed_in": "r²SCAN", "starting_structure": "a calculated one from the Materials Project"}, "values": {"replaces": "Sr", "heat_of_solution_from_its_element_eV": -0.42, "chemical_potential_of_the_replaced_atom_for_that_heat_from_its_element_eV": -5.42, "heat_of_solution_at_saturation_eV": 0.66, "change_of_volume_Å3_per_solute_atom": 1.2}, "ground_state": {"method": "r²SCAN", "program": "dft", "energy_above_hull_meV_per_atom": 6, "magnetic_order": "ferromagnetic"}, "notes_on_the_results": {"notes": ["Its heat of solution on Sr is −0.42 eV, counted from rhombohedral Bi (space group R-3m), so dissolving it gives off heat. That is for the growth of the host that favours the solute most, with a chemical potential, counted from the element at 0 K, of −5.42 eV for Sr, in equilibrium with solid RuO₂ from the Materials Project and solid Sr₅Ru₄O₁₅ (structure by analogy). The heat would be 0.15 eV on Ru, 7.43 eV on O1 and 7.69 eV on O2, in the growth that favours each. So those differences needn't be site preferences. The Bi prefers the site of Sr to that of Ru by 0.58 eV where the host is grown poorest in Sr or Ru, and the site of Sr to that of Ru by 0.73 eV where it is poorest in O. At saturation the heat on Sr is 0.66 eV, with chemical potentials, counted from the elements at 0 K, of −0.47 eV for Bi and −4.81 eV for Sr, in equilibrium with elemental Ru, solid SrBi₂O₄ from the Materials Project and solid SrBi₃Ru₄O₁₄ (structure by analogy). That heat depends on how stable solid SrBi₃Ru₄O₁₄ really is, for which only a predicted structure was used. The higher the heat at saturation, the less dissolves.", "With the Bi on Sr, relaxing moves the nearest atoms: 12 O by between 0.31 Å inwards and 0.21 Å outwards. The Bi ends 0.16 Å off the site, and as nearest neighbours has 12 O at 2.34 to 3.08 Å. By the cell's stress and the host's bulk modulus, each atom of Bi would swell the crystal by 1.2 Å³, or 10% of a mean atom's volume. The solute is set against the supercell relaxed without it, which lies 0.09 eV under the undistorted crystal. The Bi has next to no moment. It changes the crystal's net moment by −1.10 μB.", "On Ru the Bi would change the volume by +19.7 Å³, and has 6 O at 2.17 Å.", "With the Bi on O1, a check fails. Of the 16 atoms over 5.1 Å away, it moves 3 by more than the 0.5 Å that is allowed. The largest such move is O's 0.59 Å, so the supercell may be too small for it, or the crystal unstable. With the Bi on O2, a check fails. One Sr lies 6.2 Å away, about as far as the supercell reaches, yet its bond to one O, which is 4.6 Å from the defect, goes from 3.03 to 2.67 Å. So the distortion may be that of the defect and its copies together, and a lone one's may differ. That bears only on a much dearer site's figure.", "No site between the atoms was calculated. Each cell was relaxed again after the Bi had been pushed 0.3 Å off its place, so that no symmetry could hold it. That gained no more than 0.02 eV. A lower form may still have been missed. Zero-point motion and the entropy of vibrations are left out.", "The remaining notes are on the crystal's structure and ground state.", "The crystal lies 6 meV per atom above another structure of this formula, one from the Materials Project in space group Pnma.", "The Ru ions lie on a symmetry axis and, by a rough count from the net moment, may have their d level partly filled, and no run started from a Jahn–Teller distortion that alternates from ion to ion. So r²SCAN could have missed a gap that needs such a distortion, or an order of the orbitals or charges.", "The ground state leaves out spin–orbit coupling, which is strong on Ru, and can change or remove the moments, and with them the order and any gap."]}, "run_times": {"this_property": ["Choice of a supercell: 2 s on 16 vCPUs (AMD EPYC).", "r²SCAN single point, 9 runs (spin-polarised): from 26 s (10 atoms, 1,296 k-points) to 12 min (60 atoms, 216 k-points) on 16 vCPUs (AMD EPYC), summing to 61 min.", "r²SCAN single point, 3 runs (60 atoms, 216 k-points, spin-polarised): 6.6 to 8.0 min each on 32 vCPUs (AMD EPYC), summing to 22 min.", "r²SCAN relaxation in a fixed cell, 12 runs (60 atoms, 3×3×3 k-mesh, spin-polarised): from 78 s (9 steps) to 8.1 min (20 steps) on 16 vCPUs (AMD EPYC), summing to 41 min.", "r²SCAN single point (60 atoms, 216 k-points, spin-polarised): 23 min on 32 vCPUs (AMD EPYC).", "r²SCAN relaxation in a fixed cell (60 atoms, 3×3×3 k-mesh, spin-polarised, 8 steps): 28 min on 16 vCPUs (AMD EPYC).", "Together these used 59 vCPU-hours.", "Its runs, timed or not, include those on the perfect crystal, but not any shared ones behind its elements' energies and its competing phases."]}}